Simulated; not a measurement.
{"formula": "Ca3CuIrO6", "space_group": "C2/c", "property": "dielectric response", "method": {"name": "r²SCAN finite displacements for the vibrations and the Born charges, by forces and Berry phases, and HSE06 perturbation theory for the electronic permittivity, at 0 K, in its magnetic order and averaged over that order's domains", "program": "dft", "known_error": "In our tests of this method on magnetic insulators in which HSE06 gave a value, most of them with a U, the electronic permittivity was typically 5% from the measured one (12 crystals, whose mean errors reached 10%), and the static one typically 7% (15, many measured at room temperature, whose mean errors reached 21%), but no tested crystal had a moment on a 4d or 5d metal."}, "notes": ["Those differ slightly, which adds to the error of any difference between the runs, and can by itself fail a check.", "Perturbation theory here doesn't take r²SCAN with spin, so the electronic permittivity is HSE06's, on the same structure.", "The indices and the reflectance, at normal incidence, hold well below the gap and above the vibrations, and the polarisability is by Clausius and Mossotti's relation. A single permittivity is a mean over directions, and the single index and the reflectance follow from the mean electronic permittivity. The principal indices are listed lowest first, and the birefringence is their spread.", "Tensors have x along a and y in the plane of a and b, and a Born tensor is that of the atom at its site's listed position, with a row for each direction of the field. An element's sites are numbered in the structure's order.", "The listed frequencies are harmonic, at Γ and transverse, with each degenerate set given once. Stability away from Γ wasn't calculated.", "The remaining notes are on the crystal's structure and ground state.", "r²SCAN binds monovalent Cu in oxides too weakly against divalent Cu and the metal, by about 0.1 eV for each Cu atom in our test against measurement. So it makes Cu₂O unstable against CuO and Cu, though the real one is stable.", "The ground state's two gaps alone don't show whether spin–orbit coupling has inverted the bands.", "With spin–orbit coupling a gap in r²SCAN is usually too narrow, unless the bands are inverted, so it needn't be nearer the real one than the gap without.", "The magnetic orders were compared without spin–orbit coupling, which is strong on Ir, and can change which is lowest.", "r²SCAN can choose the wrong magnetic order, or give one to a crystal that really has none."], "caution": "Some of these results are doubtful; see the notes after them.", "structure": {"cell": {"a": 8.982, "b": 9.308, "c": 6.458, "beta": 89.89}, "sites": [["Ca", "4e", 0, 0.0994, 0.25], ["Ca", "8f", 0.1887, 0.4228, 0.3775], ["Cu", "4e", 0, 0.6836, 0.25], ["Ir", "4c", 0.25, 0.25, 0], ["O", "8f", 0.0541, 0.3482, 0.0426], ["O", "8f", 0.1428, 0.0685, 0.934], ["O", "8f", 0.2154, 0.3183, 0.7054]], "relaxed_in": "r²SCAN", "starting_structure": "a measured one from the Crystallography Open Database"}, "values": {"static_permittivity": 14.1, "electronic_permittivity": 4.48, "ionic_permittivity": 9.63, "refractive_index": 2.12, "principal_refractive_indices": [2.006, 2.101, 2.236], "birefringence": 0.23, "reflectance_below_the_gap": 0.128, "electronic_polarisability_Å3_per_formula_unit": 17.3, "static_permittivity_tensor": [[13.7, 0, 0.1], [0, 15.8, 0], [0.1, 0, 12.8]], "electronic_permittivity_tensor": [[4.71, 0, 0.45], [0, 4.41, 0], [0.45, 0, 4.32]], "born_charges_e": [{"site": "Ca1", "mean": 2.78, "tensor": [[3.13, 0, -0.2], [0, 2.67, 0], [-0.31, 0, 2.53]]}, {"site": "Ca2", "mean": 2.61, "tensor": [[2.17, -0.05, -0.24], [0.22, 2.77, 0.44], [-0.2, 0.13, 2.87]]}, {"site": "Cu", "mean": 1.54, "tensor": [[2.31, 0, 0.5], [0, 0.49, 0], [0.63, 0, 1.81]]}, {"site": "Ir", "mean": 3.17, "tensor": [[3.88, -0.33, 0.63], [-0.04, 3.65, 0.42], [1.02, 0.22, 1.97]]}, {"site": "O1", "mean": -2.14, "tensor": [[-2.75, 0.71, 0.17], [0.54, -1.74, -0.33], [-0.01, -0.24, -1.94]]}, {"site": "O2", "mean": -2.23, "tensor": [[-2.16, -0.51, -0.32], [-0.66, -3.0, -0.34], [-0.28, -0.41, -1.54]]}, {"site": "O3", "mean": -1.97, "tensor": [[-1.93, 0.39, -0.08], [-0.07, -1.44, 0.49], [-0.18, 0.49, -2.55]]}], "infrared_active_frequencies_cm-1": [102, 116, 123, 138, 155, 162, 167, 168, 185, 187, 214, 238, 244, 256, 261, 274, 290, 319, 319, 339, 347, 377, 383, 393, 410, 467, 499, 520, 521, 540, 560, 575, 581], "permittivity_that_each_adds": [0.15, 0.0, 0.08, 0.7, 0.19, 0.07, 0.59, 0.35, 1.67, 0.15, 1.47, 0.02, 0.13, 0.09, 0.24, 0.16, 0.07, 0.43, 0.35, 0.15, 0.0, 0.38, 0.05, 0.09, 0.38, 0.33, 0.04, 0.13, 0.55, 0.15, 0.24, 0.08, 0.16], "other_optical_frequencies_cm-1": [100, 118, 148, 152, 157, 172, 184, 186, 198, 219, 221, 234, 242, 252, 273, 280, 302, 328, 332, 352, 392, 395, 454, 468, 541, 574, 607, 610, 633, 662], "highest_polar_longitudinal_frequency_cm-1": 672}, "ground_state": {"method": "r²SCAN", "program": "dft", "energy_above_hull_meV_per_atom": 38, "magnetic_order": "antiferromagnetic"}, "notes_on_the_results": {"notes": ["Of the 9.63 that the ions add to the mean permittivity, 1.67 comes from the vibration at 185 cm⁻¹ (kinetic energy 72% Ca and 12% O) and 1.47 from that at 214 cm⁻¹ (69% Ca, 18% Ir and 11% O). The lowest vibration that adds 0.1 or more is at 102 cm⁻¹ (60% Ir, 24% O and 14% Ca), and adds 0.15. The polar vibrations' mean frequency, weighted by what each adds and taken over inverse squares, is 211 cm⁻¹.", "The lowest optical vibration's kinetic energy is 45% Cu, 38% O and 17% Ca, and the highest one's 100% O.", "Spin–orbit coupling may invert the bands, and these values, which leave it out, could then be far off.", "Where the gap without exact exchange is narrow or closed, as it is here, HSE06's electronic permittivity can be far off.", "Whether it has a gap depends on its magnetic state, since it is a metal in at least one other that was tried.", "The structure's symmetry forbids piezoelectricity.", "For comparison, the crystal was relaxed again and calculated wholly in PBEsol, with a U of 7 eV on Cu and 2.5 eV on Ir. Its volume there is 1.5% smaller. Its gap on the k-mesh is then 0.45 eV. That gives a mean electronic permittivity of 6.99 and a static one of 17.2, with the lowest vibration at 97 cm⁻¹. That relaxation, and any run in PBEsol with phonons or Berry phases, count in this record's times, but not in its values.", "The remaining notes are on the crystal's structure and ground state.", "Without a U, the gap in r²SCAN of a compound with moments on an open d shell can be several times too narrow."]}, "run_times": {"this_property": ["r²SCAN finite-difference Γ-point phonons with their ground state (22 atoms, 144 k-points, spin-polarised): 64 min on 16 vCPUs (AMD EPYC).", "r²SCAN single point with Berry-phase polarisation, 67 runs (22 atoms, 6×6×6 k-mesh, spin-polarised): 59 s to 3.7 min each on 16 vCPUs, summing to 91 min.", "HSE06 single point (22 atoms, 32 k-points, spin-polarised): 86 s on 16 vCPUs (AMD EPYC).", "HSE06 DFPT permittivity and Born charges with their ground state (22 atoms, 32 k-points, further k-points of its own for the field's response, spin-polarised): 17 min on 32 vCPUs (AMD EPYC).", "PBEsol+U single point, 8 runs (22 atoms, spin-polarised): from 17 s (24 k-points, light settings) to 50 s (32 k-points) on 4 vCPUs (AMD EPYC), summing to 4.6 min.", "PBEsol+U single point, 2 runs (22 atoms, spin-polarised): 52 s (144 k-points) and 76 s (192 k-points) on 16 vCPUs (AMD EPYC).", "PBEsol+U search for the lowest filling of the orbitals, 2 runs (22 atoms, 12 k-points, spin-polarised, light settings): 24 s to 1.7 min each on 4 vCPUs (AMD EPYC).", "PBEsol+U single point, 2 runs (22 atoms, spin-polarised): 25 s (24 k-points, light settings) and 80 s (32 k-points) on 4 vCPUs (AMD EPYC).", "PBEsol+U relaxation (22 atoms, 80 k-points, spin-polarised, 6 steps): 53 s on 16 vCPUs (AMD EPYC).", "PBEsol+U single point with band energies, 2 runs (22 atoms, 144 k-points, spin-polarised): 59 s (bands at 42 k-points) and 95 s (bands at 250 k-points) on 16 vCPUs (AMD EPYC).", "PBEsol+U DFPT Γ-point phonons, permittivity and Born charges with their ground state (22 atoms, 144 k-points, further k-points of its own for the field's response, spin-polarised): 18 min on 16 vCPUs (AMD EPYC).", "Together these used 58 vCPU-hours."]}}